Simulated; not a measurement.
{"formula": "TbFeSi", "space_group": "P4/nmm", "property": "a calculation that gave no result", "of": {"calculation": "the spins' linear response", "settings": {"transition": "Néel", "functional": "r2SCAN"}}, "method": {"name": "the spins' linear response, for the crystal as relaxed in r²SCAN", "program": "our DFT code"}, "notes": ["The remaining notes are on the crystal's structure and ground state.", "Tb is calculated as trivalent, with its 4f electrons held in the core, so their moment and levels are left out. Its PAW file is pslibrary's, regenerated with an added f projector that was set by agreement with VASP.", "r²SCAN puts the magnetic metals Cr, Fe and Co too low in energy beside many of their compounds, so one that has been made can seem unstable, most of all where that element is among its competing phases.", "r²SCAN can give a metal moments that are too large, or that the real one lacks, and can choose the wrong order."], "caution": "The crystal's structure or ground state is in some doubt; see the notes after the results.", "structure": {"origin_choice": 2, "cell": {"a": 4.075, "c": 6.59}, "sites": [["Tb", "2c", 0.25, 0.25, 0.3231], ["Fe", "2a", 0.75, 0.25, 0], ["Si", "2c", 0.25, 0.25, 0.8042]], "relaxed_in": "r²SCAN", "starting_structure": "a calculated one from the Materials Project"}, "ground_state": {"method": "r²SCAN", "program": "our DFT code", "energy_above_hull_meV_per_atom": 53, "magnetic_order_without_4f_moments": "antiferromagnetic"}, "notes_on_the_results": {"notes": ["The calculation in r²SCAN gave no ordering temperature. The response couldn't be completed, as happens where a moment dies on the finer mesh or the state is unstable, so there are no values.", "The remaining notes are on the crystal's structure and ground state.", "Learned potentials relaxed some other structures of this formula and put them higher, and DFT didn't calculate them, so one may still be lower.", "In its magnetic order, a distortion strains the crystal by up to 0.7%, which is averaged out in the structure that is given."]}, "run_times": {"this_calculation": ["Our DFT code, r²SCAN single point (12 atoms, 72 k-points, spin-polarised, light settings): 17 s on 4 vCPUs (AMD EPYC).", "Our DFT code, r²SCAN single point with exchange couplings, stopped by an error (12 atoms, 432 k-points, spin-polarised): 4.6 min on 16 vCPUs (AMD EPYC).", "Together these used 74 vCPU-minutes."]}}